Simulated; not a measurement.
{"formula": "Ag2TeS3", "space_group": "Cc", "property": "doping limits", "method": {"name": "r²SCAN supercells of the charged native defects, at one k-point, corrected for their size, and set against HSE06's band edges", "program": "VASP 6.6.1, with our DFT code for the band edges and the permittivity, and pydefect 0.10.1 for the correction", "known_error": "Where two crystals' limits differed by 0.75 eV or more, the one with the lower value had reached the higher measured carrier density in 26 of 26 p-type pairs, mostly against three oxides, and 36 of 47 n-type ones, and in wide gaps the limits can be too hopeful by 0.7 eV or more."}, "notes": ["The limits are from vacancies of Ag, Te and S; the vacancy of a whole TeS₃ ion; interstitial Ag, Te and S; the antisites S on Ag, Ag on S, Te on Ag and Ag on Te. Net charges are in brackets, with any spin. With its electrons paired, each is taken at its usual charges, or, if it has none, at growing charges of both signs, up to one that is too great for it, and beyond 4 only as far as its ions' full charges lead. Unpaired electrons are tried where one of those states has a level for them. A listed state needn't be the defect's stable one anywhere in the gap, and at a high charge may include carriers that the host traps beside it. No molecular ion was calculated as an interstitial. The supercell has 48 atoms, and its images lie 11.4 Å apart. There, at one mean-value k-point, away from Γ, VASP relaxed 68 defect structures with PBEsol, and then, with r²SCAN, each defect's best at each charge that it held. A relaxation stops, often at its first step in the second functional, once it is predicted to gain under 4 meV more in the first or 8 meV in the second, and that gain is counted. One that runs out of steps may have up to 50 meV left. The size correction (after Kumagai and Oba) uses a static permittivity of 10.0 to 14.6 by axis.", "A limit is the Fermi level at which the first of these native defects costs nothing, and says nothing of whether a dopant dissolves or is shallow.", "The remaining notes are on the crystal's structure and ground state.", "r²SCAN puts Cu's and Ag's filled d levels too high, so such a compound's gap is typically 0.6 to 1.1 eV too narrow, and can close."], "values": {"host_band_gap_eV": 2.27, "p_type_limit_above_valence_band_eV": 0.3, "n_type_limit_below_conduction_band_eV": 0.81, "growth_for_these_limits": "the best for each doping"}, "structure": {"cell": {"a": 6.832, "b": 11.562, "c": 7.987, "beta": 115.79}, "sites": [["Ag", "4a", 0, 0.0499, 0], ["Ag", "4a", 0.004, 0.2808, 0.455], ["Te", "4a", 0.0149, 0.3954, 0.9857], ["S", "4a", 0.2308, 0.2287, 0.1007], ["S", "4a", 0.2598, 0.4601, 0.6801], ["S", "4a", 0.281, 0.128, 0.6375]], "relaxed_in": "r²SCAN", "starting_structure": "a measured one from the Crystallography Open Database"}, "ground_state": {"method": "r²SCAN", "program": "our DFT code", "energy_above_hull_meV_per_atom": 0, "magnetic_order": "none"}, "notes_on_the_results": {"notes": ["Aligned by the mean electrostatic potential, HSE06's valence-band top lies 0.47 eV below r²SCAN's, and its conduction-band bottom 0.23 eV above r²SCAN's, whose gap is 1.57 eV with the supercell's settings. These values leave out spin–orbit coupling, which narrows the ground state's gap by 0.04 eV. The chemical potentials are bounded by the crystal's competing phases, calculated in our DFT code with r²SCAN at 0 K. Any lower form of its own formula is ignored.", "p-type limit: 0.30 eV, counted from the valence-band top into the gap. With the Fermi level there, interstitial Ag (+) costs nothing. By HSE06's edges that is too near the edge to tell whether p-type doping is hindered. This is in the growth that favours p-type doping most, with chemical potentials, counted from the elements at 0 K, of −0.27 eV for Ag, 0.00 eV for Te and 0.00 eV for S, in equilibrium with elemental S and elemental Te.", "In that growth, with the Fermi level at the valence-band top, the formation energies, in the order in which the donors would pin it, are −0.30 eV for interstitial Ag (+), −0.29 eV for Te on Ag (3+), −0.18 eV for the S vacancy (2+), 0.04 eV for Te on Ag (2+, spin 1/2), 0.18 eV for interstitial Te (3+, spin 1/2), 0.46 eV for the TeS₃ vacancy (2+), 0.47 eV for interstitial Te (2+), 0.58 eV for Ag on S (2+, spin 1/2), 1.31 eV for interstitial Te (4+), 1.01 eV for Ag on S (3+), 0.40 eV for Ag on S (+), 0.84 eV for S on Ag (2+, spin 1/2), 1.36 eV for S on Ag (3+), 0.48 eV for S on Ag (+), 0.67 eV for the S vacancy (+, spin 1/2), 1.35 eV for interstitial Te (+, spin 1/2) and 1.91 eV for the TeS₃ vacancy (+, spin 1/2). Where a defect costs more at a greater charge, by these energies it never takes that charge with the Fermi level in the gap. Interstitial Ag (+) has 4 S at 2.43 to 2.96 Å and 1 Ag at 2.80 Å, and one Ag atom has moved 1.3 Å away from it.", "n-type limit: 0.81 eV, counted from the conduction-band bottom into the gap. With the Fermi level there, the Ag vacancy (−) costs nothing. This is in the growth that favours n-type doping most, with chemical potentials, counted from the elements at 0 K, of −0.15 eV for Ag, 0.00 eV for Te and −0.08 eV for S, in equilibrium with elemental Te and solid Ag₂S from the Materials Project.", "In that growth, with the Fermi level at the conduction-band bottom, the formation energies, in the order in which the acceptors would pin it, are −0.81 eV for the Ag vacancy (−), −1.13 eV for Ag on Te (3−), −1.15 eV for the Te vacancy (4−), −0.71 eV for the Te vacancy (3−, spin 1/2), −0.47 eV for Ag on Te (2−, spin 1/2), −0.40 eV for the S vacancy (2−), 0.41 eV for interstitial S (2−), 0.42 eV for the S vacancy (−, spin 1/2), 0.49 eV for interstitial S (−, spin 1/2) and 0.92 eV for Ag on S (−). For a lower form of the S vacancy (2−) and Ag on S (3−) there is only a rough estimate from PBEsol, by which each would pin the Fermi level later. Around the Ag vacancy (−), its 4 nearest S (at first 2.54 to 2.80 Å away) move about 0.05 Å outwards.", "Interstitial Te (6+), interstitial Te (5+), Te on Ag (5+) and Te on Ag (4+) are left out, since each doesn't hold that charge here, and takes electrons from the valence band or from distant atoms. Whether a defect holds a charge was tested only in PBEsol or r²SCAN, so a state that is left out might be held with the Fermi level between r²SCAN's band edge and HSE06's. The p-type limit lies beyond r²SCAN's own band edge, so such a state could pin the Fermi level sooner. A hole or an electron in a wide orbital that is made of a band's own states is taken to move with that band's edge from r²SCAN to HSE06. The formation energies above include that change, which is 0.47 eV for the S vacancy (+, spin 1/2), 0.95 eV for interstitial Te (4+), 0.95 eV for S on Ag (3+), 0.47 eV for S on Ag (2+, spin 1/2), 0.95 eV for Ag on S (3+) and 0.47 eV for Ag on S (2+, spin 1/2)."]}, "run_times": {"this_property": ["Our DFT code, r²SCAN single point (12 atoms, 36 k-points): 12 s on 4 vCPUs (Intel Xeon).", "Our DFT code, HSE06 single point with band energies (12 atoms, 36 k-points, bands at 3 k-points): 1.9 min on 16 vCPUs (Intel Xeon).", "Our DFT code, r²SCAN single point with band energies (12 atoms, 84 k-points, bands at 4 k-points): 25 s on 4 vCPUs (Intel Xeon).", "Our DFT code, r²SCAN DFPT Γ-point phonons, permittivity and Born charges with their ground state (12 atoms, 63 k-points, further k-points of its own for the field's response): 84 s on 16 vCPUs (AMD EPYC).", "pydefect, finite-size charge corrections, 95 runs: 2 to 3 s each on 4 vCPUs, summing to 4.1 min.", "Its runs, timed or not, include those on the perfect crystal, and any on an element, but not those behind its hull of competing phases."]}}